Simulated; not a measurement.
{"series": "Responses to fields and strains: HfO2 with n Ba on cation sites and 2n Ta on cation sites, in a cell of 32 formula units, stress-free", "what_changes": "the number n", "about": "These values are gathered from the members' own records, and the series may have further members that aren't given here. A pair of members is compared in the methods that have both. The methods disagree on it if two put it in opposite orders, each by more than any stated margin, and it's otherwise too close to tell if one is within that margin. Signs are counted likewise. A percentage is null where the mean size is within the margin. Agreement between methods doesn't show that they're right.", "quantities": [{"quantity": "the polar phase's mean static permittivity", "methods_and_checks": ["DFT, for one domain at 0 K, from structures that the learned potential PET-MAD proposed. Each functional has its own relaxations. Against measurements, the static permittivity of stress-free cells in r²SCAN+rVV10 had errors of −31 to +145% (8 values) in HfO2 and its alloys and −11 to +27% (6 values) in ZrO2 and its alloys."], "members": [{"member": "n = 0 (Hf32O64)", "r²SCAN+rVV10": 20.9, "r²SCAN": 21.6, "PBEsol": 22.3, "LDA": 21.1, "HSE06": 20.8}, {"member": "n = 1 (Hf29Ta2BaO64)", "r²SCAN+rVV10": 22.5, "r²SCAN": 23.5, "PBEsol": 23.9, "LDA": 22.5, "HSE06": 22.7}, {"member": "n = 2 (Hf26Ta4Ba2O64)", "r²SCAN+rVV10": 23.8, "r²SCAN": 25.2, "PBEsol": 25.3, "LDA": 23.4, "HSE06": 24.8}], "agreement": {"margin": 0.2, "all methods": {"on_each_member's_sign": {"agree": 3, "disagree": 0}, "on_each_pair's_order": {"agree": 3, "disagree": 0}}, "r²SCAN against r²SCAN+rVV10": {"on_each_member's_sign": {"agree": 3, "disagree": 0}, "on_each_pair's_order": {"agree": 3, "disagree": 0}, "mean_difference": 1.03, "mean_absolute_difference_as_percent_of_the_mean_size": 4.6, "mean_absolute_difference_in_changes_between_members_as_percent_of_their_mean_size": 24.1}, "PBEsol against r²SCAN+rVV10": {"on_each_member's_sign": {"agree": 3, "disagree": 0}, "on_each_pair's_order": {"agree": 3, "disagree": 0}, "mean_difference": 1.43, "mean_absolute_difference_as_percent_of_the_mean_size": 6.4, "mean_absolute_difference_in_changes_between_members_as_percent_of_their_mean_size": 3.4}, "LDA against r²SCAN+rVV10": {"on_each_member's_sign": {"agree": 3, "disagree": 0}, "on_each_pair's_order": {"agree": 3, "disagree": 0}, "mean_difference": -0.0667, "mean_absolute_difference_as_percent_of_the_mean_size": 0.9, "mean_absolute_difference_in_changes_between_members_as_percent_of_their_mean_size": 20.7}, "HSE06 against r²SCAN+rVV10": {"on_each_member's_sign": {"agree": 3, "disagree": 0}, "on_each_pair's_order": {"agree": 3, "disagree": 0}, "mean_difference": 0.367, "mean_absolute_difference_as_percent_of_the_mean_size": 1.9, "mean_absolute_difference_in_changes_between_members_as_percent_of_their_mean_size": 37.9}}}, {"quantity": "the polar phase's e33, in C/m²", "methods_and_checks": ["DFT, for one domain at 0 K, from structures that the learned potential PET-MAD proposed. Each functional has its own relaxations. Signs are for an axis along the polarisation, as counted from the fluorite structure. This quantity wasn't checked against measurements in HfO2 or ZrO2."], "members": [{"member": "n = 0 (Hf32O64)", "r²SCAN+rVV10": -1.4, "r²SCAN": -1.27, "PBEsol": -1.34, "LDA": -1.47, "HSE06": -1.3}, {"member": "n = 1 (Hf29Ta2BaO64)", "r²SCAN+rVV10": -1.49, "r²SCAN": -1.38, "PBEsol": -1.42, "LDA": -1.57, "HSE06": -1.4}, {"member": "n = 2 (Hf26Ta4Ba2O64)", "r²SCAN+rVV10": -1.41, "r²SCAN": -1.57, "PBEsol": -1.43, "LDA": -1.41, "HSE06": -1.86}], "agreement": {"margin": 0.015, "all methods": {"on_each_member's_sign": {"agree": 3, "disagree": 0}, "on_each_pair's_order": {"agree": 1, "disagree": 2}}, "r²SCAN against r²SCAN+rVV10": {"on_each_member's_sign": {"agree": 3, "disagree": 0}, "on_each_pair's_order": {"agree": 1, "disagree": 1, "too_close_to_tell": 1}, "mean_difference": 0.0267, "mean_absolute_difference_as_percent_of_the_mean_size": 9.3, "mean_absolute_difference_in_changes_between_members_as_percent_of_their_mean_size": 322.2}, "PBEsol against r²SCAN+rVV10": {"on_each_member's_sign": {"agree": 3, "disagree": 0}, "on_each_pair's_order": {"agree": 1, "disagree": 0, "too_close_to_tell": 2}, "mean_difference": 0.0367, "mean_absolute_difference_as_percent_of_the_mean_size": 3.5, "mean_absolute_difference_in_changes_between_members_as_percent_of_their_mean_size": 100.0}, "LDA against r²SCAN+rVV10": {"on_each_member's_sign": {"agree": 3, "disagree": 0}, "on_each_pair's_order": {"agree": 2, "disagree": 0, "too_close_to_tell": 1}, "mean_difference": -0.05, "mean_absolute_difference_as_percent_of_the_mean_size": 3.5, "mean_absolute_difference_in_changes_between_members_as_percent_of_their_mean_size": 88.9}, "HSE06 against r²SCAN+rVV10": {"on_each_member's_sign": {"agree": 3, "disagree": 0}, "on_each_pair's_order": {"agree": 1, "disagree": 1, "too_close_to_tell": 1}, "mean_difference": -0.0867, "mean_absolute_difference_as_percent_of_the_mean_size": 14.9, "mean_absolute_difference_in_changes_between_members_as_percent_of_their_mean_size": 611.1}}}, {"quantity": "the polar phase's d33 with its plane clamped, in pm/V", "methods_and_checks": ["DFT, for one domain at 0 K, from structures that the learned potential PET-MAD proposed. Each functional has its own relaxations. Signs are for an axis along the polarisation, as counted from the fluorite structure. This quantity wasn't checked against measurements in HfO2 or ZrO2."], "members": [{"member": "n = 0 (Hf32O64)", "r²SCAN+rVV10": -3.42, "r²SCAN": -3.1, "PBEsol": -3.42, "LDA": -3.64, "HSE06": -3.11}, {"member": "n = 1 (Hf29Ta2BaO64)", "r²SCAN+rVV10": -4.02, "r²SCAN": -3.68, "PBEsol": -3.97, "LDA": -4.29, "HSE06": -3.66}, {"member": "n = 2 (Hf26Ta4Ba2O64)", "r²SCAN+rVV10": -4.07, "r²SCAN": -4.69, "PBEsol": -4.36, "LDA": -4.02, "HSE06": -5.82}], "agreement": {"margin": 0.05, "all methods": {"on_each_member's_sign": {"agree": 3, "disagree": 0}, "on_each_pair's_order": {"agree": 2, "disagree": 1}}, "r²SCAN against r²SCAN+rVV10": {"on_each_member's_sign": {"agree": 3, "disagree": 0}, "on_each_pair's_order": {"agree": 2, "disagree": 0, "too_close_to_tell": 1}, "mean_difference": 0.0133, "mean_absolute_difference_as_percent_of_the_mean_size": 11.1, "mean_absolute_difference_in_changes_between_members_as_percent_of_their_mean_size": 147.7}, "PBEsol against r²SCAN+rVV10": {"on_each_member's_sign": {"agree": 3, "disagree": 0}, "on_each_pair's_order": {"agree": 2, "disagree": 0, "too_close_to_tell": 1}, "mean_difference": -0.08, "mean_absolute_difference_as_percent_of_the_mean_size": 3.0, "mean_absolute_difference_in_changes_between_members_as_percent_of_their_mean_size": 52.3}, "LDA against r²SCAN+rVV10": {"on_each_member's_sign": {"agree": 3, "disagree": 0}, "on_each_pair's_order": {"agree": 2, "disagree": 0, "too_close_to_tell": 1}, "mean_difference": -0.147, "mean_absolute_difference_as_percent_of_the_mean_size": 4.7, "mean_absolute_difference_in_changes_between_members_as_percent_of_their_mean_size": 49.2}, "HSE06 against r²SCAN+rVV10": {"on_each_member's_sign": {"agree": 3, "disagree": 0}, "on_each_pair's_order": {"agree": 2, "disagree": 0, "too_close_to_tell": 1}, "mean_difference": -0.36, "mean_absolute_difference_as_percent_of_the_mean_size": 21.0, "mean_absolute_difference_in_changes_between_members_as_percent_of_their_mean_size": 324.6}}}, {"quantity": "the tetragonal phase's mean static permittivity", "methods_and_checks": ["DFT, for one domain at 0 K, from structures that the learned potential PET-MAD proposed. Each functional has its own relaxations. Against measurements, the static permittivity of stress-free cells in r²SCAN+rVV10 had errors of −31 to +145% (8 values) in HfO2 and its alloys and −11 to +27% (6 values) in ZrO2 and its alloys."], "members": [{"member": "n = 0 (Hf32O64)", "r²SCAN+rVV10": 79.6, "r²SCAN": 122.1, "PBEsol": 85.4, "LDA": 56.2, "HSE06": 81.3}, {"member": "n = 1 (Hf29Ta2BaO64)", "note": "In every method the tetragonal cell has distorted with the cell's own period, and only 31 to 41% of the Hf and Zr that could have eight bonds keep them. That can halve its permittivity.", "r²SCAN+rVV10": 29.5, "r²SCAN": 30.3, "PBEsol": 32.6, "LDA": 31.1, "HSE06": 29.3}, {"member": "n = 2 (Hf26Ta4Ba2O64)", "note": "In every method the tetragonal cell has distorted with the cell's own period, and only 23 to 35% of the Hf and Zr that could have eight bonds keep them. That can halve its permittivity. The tetragonal phase's atoms moved further after its cell was relaxed, which leaves a stress of 0.3 GPa in LDA.", "r²SCAN+rVV10": 31.2, "r²SCAN": 32.8, "PBEsol": 33.6, "LDA": 35.9, "HSE06": 31.8}], "agreement": {"margin": 0.6, "all methods": {"on_each_member's_sign": {"agree": 3, "disagree": 0}, "on_each_pair's_order": {"agree": 3, "disagree": 0}}, "r²SCAN against r²SCAN+rVV10": {"on_each_member's_sign": {"agree": 3, "disagree": 0}, "on_each_pair's_order": {"agree": 3, "disagree": 0}, "mean_difference": 15.0, "mean_absolute_difference_as_percent_of_the_mean_size": 32.0, "mean_absolute_difference_in_changes_between_members_as_percent_of_their_mean_size": 83.2}, "PBEsol against r²SCAN+rVV10": {"on_each_member's_sign": {"agree": 3, "disagree": 0}, "on_each_pair's_order": {"agree": 3, "disagree": 0}, "mean_difference": 3.77, "mean_absolute_difference_as_percent_of_the_mean_size": 8.1, "mean_absolute_difference_in_changes_between_members_as_percent_of_their_mean_size": 6.8}, "LDA against r²SCAN+rVV10": {"on_each_member's_sign": {"agree": 3, "disagree": 0}, "on_each_pair's_order": {"agree": 3, "disagree": 0}, "mean_difference": -5.7, "mean_absolute_difference_as_percent_of_the_mean_size": 21.2, "mean_absolute_difference_in_changes_between_members_as_percent_of_their_mean_size": 56.1}, "HSE06 against r²SCAN+rVV10": {"on_each_member's_sign": {"agree": 3, "disagree": 0}, "on_each_pair's_order": {"agree": 3, "disagree": 0}, "mean_difference": 0.7, "mean_absolute_difference_as_percent_of_the_mean_size": 1.8, "mean_absolute_difference_in_changes_between_members_as_percent_of_their_mean_size": 3.8}}}, {"quantity": "the monoclinic phase's mean static permittivity", "methods_and_checks": ["DFT, for one domain at 0 K, from structures that the learned potential PET-MAD proposed. Each functional has its own relaxations. Against measurements, the static permittivity of stress-free cells in r²SCAN+rVV10 had errors of −31 to +145% (8 values) in HfO2 and its alloys and −11 to +27% (6 values) in ZrO2 and its alloys."], "members": [{"member": "n = 0 (Hf32O64)", "r²SCAN+rVV10": 17.3, "r²SCAN": 17.6, "PBEsol": 18.2, "LDA": 17.5, "HSE06": 17.0}, {"member": "n = 1 (Hf29Ta2BaO64)", "r²SCAN+rVV10": 18.5, "r²SCAN": 19.2, "PBEsol": 19.5, "LDA": 18.6, "HSE06": 18.7}, {"member": "n = 2 (Hf26Ta4Ba2O64)", "r²SCAN+rVV10": 20.5, "r²SCAN": 21.0, "PBEsol": 20.8, "LDA": 20.1, "HSE06": 20.3}], "agreement": {"margin": 0.2, "all methods": {"on_each_member's_sign": {"agree": 3, "disagree": 0}, "on_each_pair's_order": {"agree": 3, "disagree": 0}}, "r²SCAN against r²SCAN+rVV10": {"on_each_member's_sign": {"agree": 3, "disagree": 0}, "on_each_pair's_order": {"agree": 3, "disagree": 0}, "mean_difference": 0.5, "mean_absolute_difference_as_percent_of_the_mean_size": 2.7, "mean_absolute_difference_in_changes_between_members_as_percent_of_their_mean_size": 12.5}, "PBEsol against r²SCAN+rVV10": {"on_each_member's_sign": {"agree": 3, "disagree": 0}, "on_each_pair's_order": {"agree": 3, "disagree": 0}, "mean_difference": 0.733, "mean_absolute_difference_as_percent_of_the_mean_size": 3.9, "mean_absolute_difference_in_changes_between_members_as_percent_of_their_mean_size": 21.9}, "LDA against r²SCAN+rVV10": {"on_each_member's_sign": {"agree": 3, "disagree": 0}, "on_each_pair's_order": {"agree": 3, "disagree": 0}, "mean_difference": -0.0333, "mean_absolute_difference_as_percent_of_the_mean_size": 1.2, "mean_absolute_difference_in_changes_between_members_as_percent_of_their_mean_size": 18.7}, "HSE06 against r²SCAN+rVV10": {"on_each_member's_sign": {"agree": 3, "disagree": 0}, "on_each_pair's_order": {"agree": 3, "disagree": 0}, "mean_difference": -0.1, "mean_absolute_difference_as_percent_of_the_mean_size": 1.2, "mean_absolute_difference_in_changes_between_members_as_percent_of_their_mean_size": 15.6}}}]}